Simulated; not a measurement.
{"formula": "Gd3Ga5O12", "space_group": "Ia-3d", "property": "the elastic constants, and the bulk, shear and Young's moduli", "method": {"name": "small strains, starting from the crystal as relaxed in vdW-DF-cx", "program": "VASP 6.6.1", "run_in": "vdW-DF-cx", "as_run": ["VASP strained the relaxed crystal, in vdW-DF-cx."], "in_general": "The cell is strained slightly along each independent direction, its atoms are relaxed, and the elastic constants are read from the stresses, in the ground state's own method and magnetic order. The moduli are Hill's means for a dense polycrystal at 0 K. They say how a perfect crystal gives at first, and nothing of when it yields or breaks. Our DFT code, VASP or ABINIT gives the forces and stresses, and our own scripts fit the constants to them. Outside our DFT code they also relax the atoms, and they correct VASP's stress for its cutoff."}, "notes": ["VASP strained the relaxed crystal, in vdW-DF-cx."], "structure": {"cell": {"a": 12.384}, "sites": [["Gd", "24c", 0.125, 0, 0.25], ["Ga", "16a", 0, 0, 0], ["Ga", "24d", 0.375, 0, 0.25], ["O", "96h", 0.0281, 0.0554, 0.6495]], "relaxed_in": "vdW-DF-cx", "starting_structure": "a measured one from the Crystallography Open Database"}, "values": {"bulk_modulus_in_GPa": 165, "shear_modulus_in_GPa": 80, "Young's_modulus_in_GPa": 207}, "notes_on_the_results": {"notes": ["Elastic constants in GPa (atoms relaxed under strains of about 1%, averaged over magnetic domains): C₁₁ = 267, C₁₂ = 114, C₄₄ = 82.5.", "A polycrystal, by Hill's mean: bulk modulus 165 GPa, shear modulus 80.0 GPa, Young's modulus 207 GPa, Poisson's ratio 0.29."]}, "run_times": {"this_calculation": ["The learned potential PET-OMat, finite-difference Hessian to precondition DFT's relaxation, 5 runs (80 atoms): 20 to 33 s each on 4 vCPUs (Intel Xeon), summing to 2.5 min.", "VASP, vdW-DF-cx relaxation in a fixed cell for the elastic constants, 5 runs (80 atoms, 3×3×3 k-mesh, spin-polarised): from 53 min (2 steps) to 2.1 h (3 steps) on 32 vCPUs, summing to 8.3 h.", "Together these used 266 vCPU-hours."]}}